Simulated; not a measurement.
{"formula": "Ca2MnAl2Si3O13", "space_group": "P2_1/m", "property": "band gap", "method": {"name": "HSE06, without phonons or spin–orbit coupling", "program": "dft", "known_error": "In our tests on 44 magnetic insulators of 3d metals, HSE06 missed the measured gap, mostly an edge of absorption, by 0.7 eV on average, and was usually too wide."}, "notes": ["The least direct gap is taken within one spin.", "HSE06's band edges were sought on its k-mesh, at points where the ground state's bands lie at or near their edges, and where its own levels pointed to a narrower gap. So a place that symmetry doesn't fix is usually taken from those bands, and is only rough.", "HSE06 can hold up moments and open a false gap in a compound that is really a metal, as many with one d electron or a mixed valence are.", "Coordinates of k are in the reciprocal axes of the conventional cell.", "The remaining notes are on the crystal's structure and ground state.", "r²SCAN+U can choose the wrong magnetic order, or give one to a crystal that really has none."], "caution": "The crystal's structure or ground state is in some doubt; see the notes after the results.", "structure": {"cell": {"a": 8.879, "b": 5.729, "c": 10.079, "beta": 111.6}, "sites": [["Ca", "2e", 0.2203, 0.25, 0.5882], ["Ca", "2e", 0.5842, 0.25, 0.8382], ["Mn", "2a", 0, 0, 0], ["Al", "2d", 0.5, 0, 0.5], ["Al", "2e", 0.9769, 0.25, 0.2806], ["Si", "2e", 0.3027, 0.25, 0.981], ["Si", "2e", 0.6014, 0.25, 0.2652], ["Si", "2e", 0.8669, 0.25, 0.675], ["O", "2e", 0.028, 0.25, 0.1268], ["O", "2e", 0.3114, 0.25, 0.8282], ["O", "2e", 0.3699, 0.25, 0.4459], ["O", "2e", 0.4936, 0.25, 0.0919], ["O", "2e", 0.6723, 0.25, 0.6168], ["O", "2e", 0.7884, 0.25, 0.2864], ["O", "2e", 0.9428, 0.25, 0.8588], ["O", "4f", 0.0589, 0.5158, 0.3696], ["O", "4f", 0.2182, 0.0187, 0.0202], ["O", "4f", 0.4401, 0.5185, 0.6645]], "relaxed_in": "r²SCAN+U (U = 1.7 eV on Mn)", "starting_structure": "a calculated one from the Alexandria database"}, "values": {"band_gap_eV": 1.47, "gap_type": "indirect, but nearly direct", "valence_top_at": "near k = (0.5, 0.44, −0.03)", "conduction_bottom_at": "near k = (0, 0.17, 0.5)", "least_direct_gap_eV": 1.5, "least_direct_gap_at": "near k = (0.22, 0.33, −0.56)", "sizes_of_the_largest_moments_within_atomic_spheres_μB": {"Mn": 2.6}}, "ground_state": {"method": "r²SCAN+U", "program": "dft", "energy_above_hull_meV_per_atom": 67, "band_gap_eV": 0.3, "magnetic_order": "ferromagnetic", "kind_of_order_is_decided_in_this_method": false}, "notes_on_the_results": {"notes": ["Both edges belong to the majority spin.", "The remaining notes are on the crystal's structure and ground state.", "The magnetic order is undecided, since the lowest states are too close to rank with confidence."]}, "run_times": {"this_property": ["HSE06 single point with band energies (42 atoms, 18 k-points, bands at 10 k-points, spin-polarised): 88 s on 16 vCPUs (AMD EPYC)."]}}